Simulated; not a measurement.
{"formula": "Li3Ni2SbO6", "space_group": "C2/m", "property": "relaxed structure and formation energy", "method": {"name": "r²SCAN+U (U = 2.4 eV on Ni)", "program": "dft", "known_error": "On oxides and halides with a U in our tests, it missed measured formation enthalpies by 0.03 eV per atom and volumes by 1% on average. Its competing phases and elements may have used any of our builds. Put on one zero, their energies agreed within 0.13 meV per atom in nine of ten, but about one magnetic run in fifty ended in another state."}, "notes": ["A learned potential took the relaxation's first steps, and DFT finished it. No distortion of lower symmetry was looked for, except any that an order of spins or orbitals brings, so the crystal may be unstable against one.", "The values with spin–orbit coupling rest on a further run, with no atom moved and the spins started along c. All the others leave it out.", "The hull is built from a list of measured and predicted phases of these elements, in the same method. Most of those were relaxed by a learned potential and then loosely by DFT, which in a few left the potential's cell as it was.", "The energies of the metals with a U, and of O₂, F₂ and Cl₂, each have a shift that is fitted to measured formation enthalpies.", "A label such as Li1 counts that element's sites, in the structure's order.", "The formation energy is relative to bcc Li, Ni's fitted energy, rhombohedral Sb and O₂'s fitted energy.", "Its gap is called direct or indirect in the zone of the magnetic cell, which is twice as large as the crystal's primitive cell and folds its bands.", "In our tests on oxides of divalent Mn or Ni, the gap in r²SCAN with a U was mostly too narrow, by up to 1.8 eV.", "r²SCAN+U can choose the wrong magnetic order, or give one to a crystal that really has none."], "caution": "Some of these results are doubtful; see the notes after them.", "structure": {"cell": {"a": 5.181, "b": 8.964, "c": 5.135, "beta": 109.74}, "sites": [["Li", "2a", 0, 0, 0], ["Li", "4g", 0, 0.3248, 0], ["Ni", "4h", 0, 0.1664, 0.5], ["Sb", "2d", 0, 0.5, 0.5], ["O", "4i", 0.2578, 0, 0.7287], ["O", "8j", 0.237, 0.3404, 0.7333]], "relaxed_in": "r²SCAN+U (U = 2.4 eV on Ni)", "before_relaxation": {"source": "a measured one from the Crystallography Open Database", "space_group": "C2/m", "cell": {"a": 5.183, "b": 8.968, "c": 5.158, "beta": 109.7}, "sites": [["Li", "2a", 0, 0, 0], ["Li", "4g", 0, 0.336, 0], ["Ni", "4h", 0, 0.1663, 0.5], ["Sb", "2d", 0, 0.5, 0.5], ["O", "4i", 0.2632, 0, 0.729], ["O", "8j", 0.2478, 0.3395, 0.7283]]}}, "values": {"formation_energy_eV_per_atom": -1.836, "energy_above_hull_meV_per_atom": 0, "band_gap_eV": 3.69, "gap_is_direct": false, "least_direct_gap_eV": 3.76, "density_g_per_cm3": 5.27, "volume_Å3_per_atom": 9.35, "magnetic_order": "antiferromagnetic", "kind_of_order_is_decided_in_this_method": true, "net_moment_μB_per_formula_unit": 0.0, "formation_energy_with_spin_orbit_eV_per_atom": -1.833, "band_gap_with_spin_orbit_eV": 3.69, "dimensions_of_bonding": 3, "is_polar": false, "nearest_neighbours_Å": {"Sb–O": 1.99, "Ni–O": 2.08, "Li–O": 2.13}, "neighbours": {"Li1": "6 O (4 at 2.13 and 2 at 2.23 Å) [LiO₆ octahedron, angles 85 to 95°]", "Li2": "6 O (2 at 2.13, 2 at 2.16 and 2 at 2.19 Å) [LiO₆ octahedron, angles 83 to 94°]", "Ni": "6 O (2 at 2.08, 2 at 2.09 and 2 at 2.10 Å) [NiO₆ octahedron, angles 83 to 94°]", "Sb": "6 O (2 at 1.99 and 4 at 2.00 Å) [SbO₆ octahedron]", "O1": "1 Sb at 1.99 Å, 2 Ni at 2.08 Å and 3 Li (2 at 2.19 and 1 at 2.23 Å)", "O2": "1 Sb at 2.00 Å, 2 Ni at 2.09 and 2.10 Å and 3 Li (2 at 2.13 and 1 at 2.16 Å)"}, "shortest_distances_of_other_pairs_Å": {"Li–Li": 2.91, "Li–Ni": 2.93, "Li–Sb": 2.97, "Ni–Ni": 2.98, "Ni–Sb": 2.99}, "lowest_mixture_of_other_formulas": [{"formula": "Li3SbO4", "space_group": "P2/c", "share_of_atoms": 0.667, "formation_energy_eV_per_atom": -2.096, "structure_is_from": "the Materials Project"}, {"formula": "NiO", "space_group": "Fm-3m", "share_of_atoms": 0.333, "formation_energy_eV_per_atom": -1.234, "structure_is_from": "the Materials Project"}], "energy_above_that_mixture_meV_per_atom": -28}, "measured": ["Measured at 298 K: a = 5.183 Å, b = 8.968 Å, c = 5.158 Å and β = 109.70° (Zvereva et al., Dalton Transactions, 2011; COD 7017668). The relaxed volume is 0.6% smaller. In the measured cell, the relaxed fractional coordinates put every atom within 0.10 Å of its measured place.", "The measured magnetic order is antiferromagnetic, with zigzag ferromagnetic chains in each honeycomb layer, at 1.5 K, by neutron diffraction, on a powder (Kurbakov et al., Physical Review B, 2017).", "The measured ordered moment of its Ni atoms is 1.62 μB, at a low temperature, by neutron diffraction, on a powder (Kurbakov et al., Physical Review B, 2017).", "The measured Néel temperature is 15 K, on a powder (Kurbakov et al., Physical Review B, 2017).", "A real order can be non-collinear, or repeat over a longer distance than any of the few arrangements that are calculated.", "An ordered moment that is measured by neutrons includes the orbital part, and in an antiferromagnet is lowered by zero-point fluctuations of the spins, while a calculated one is the spin within a sphere.", "Measured: volume 9.40 Å³/atom (298 K, diffraction)."], "notes_on_the_results": {"notes": ["Through its 6 O, each Li shares edges with 6 Li, 4 Ni and 2 Sb, and corners with 4 Ni and 2 Sb. Through its 6 O, Ni shares edges with 6 Li, 3 Ni and 3 Sb, and corners with 6 Li. Through its 6 O, Sb shares edges with 6 Li and 6 Ni, and corners with 6 Li.", "Learned potentials relaxed some other structures of this formula and put them higher, and DFT didn't calculate them, so one may still be lower.", "The relaxed crystal is itself among the listed phases, one from the Materials Project, and the Materials Project or the COD lists a sample in its space group.", "Occupations of the d shells' natural orbitals, out of 1 for each spin, with U = 2.4 eV on Ni: Ni, majority 1.00 × 5 and minority 1.00 × 3, 0.16, 0.15."]}, "run_times": {"relaxation_and_ground_state": ["r²SCAN+U single point, 12 runs: from 7 s (12 atoms, 100 k-points, light settings) to 16 s (24 atoms, 48 k-points, spin-polarised, light settings) on 4 vCPUs (AMD EPYC), summing to 2.4 min.", "r²SCAN+U single point, 9 runs (spin-polarised): from 6 s (24 atoms, 50 k-points, light settings) to 20 s (24 atoms, 180 k-points) on 16 vCPUs (AMD EPYC), summing to 89 s.", "r²SCAN+U relaxation (12 atoms, 100 k-points, spin-polarised, 5 steps): 7 s on 16 vCPUs (AMD EPYC).", "r²SCAN+U single point with band energies, 3 runs (24 atoms, spin-polarised): from 10 s (32 k-points, bands at 13 k-points) to 33 s (180 k-points, bands at 133 k-points) on 16 vCPUs (AMD EPYC), summing to 64 s.", "r²SCAN+U+SOC single point with band energies (24 atoms, 32 k-points, bands at 13 k-points): 1.7 min on 16 vCPUs (AMD EPYC).", "Together these used 80 vCPU-minutes."]}}